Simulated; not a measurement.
{"formula": "Cu6SnWSe8", "space_group": "F-43m", "property": "point defect", "of": {"defect": "N on Se's site", "site": ["Se", "16e", 0.8775, 0.8775, 0.8775]}, "method": {"name": "DD-RSH-CAM supercell at one k-point, with the atoms held where r²SCAN left them after a search in PBEsol, and corrected for its size", "program": "VASP 6.6.1, with our DFT code for the band gap and the permittivities, and pydefect 0.10.1 for the correction", "known_error": "Four deep acceptors' levels were 0.4 to 1.2 eV deeper than measured."}, "notes": ["Those differ slightly, which adds to the error of any difference between the runs, and can by itself fail a check.", "Only the nearest neighbours are listed, so longer bonds may be left out.", "The remaining notes are on the crystal's structure and ground state.", "r²SCAN puts Cu's and Ag's filled d levels too high, so such a compound's gap is typically 0.6 to 1.1 eV too narrow, and can close."], "caution": "Some of these results are doubtful; see the notes after them.", "structure": {"cell": {"a": 11.293}, "sites": [["Cu", "24f", 0.2468, 0, 0], ["Sn", "4c", 0.25, 0.25, 0.25], ["W", "4a", 0, 0, 0], ["Se", "16e", 0.3816, 0.3816, 0.3816], ["Se", "16e", 0.8775, 0.8775, 0.8775]], "relaxed_in": "r²SCAN", "starting_structure": "a calculated one from the Open Quantum Materials Database"}, "values": {"host_band_gap_eV": 1.45, "stable_charges": [0, -1], "transition_levels": [{"charges": "0/-1", "above_valence_band_eV": null, "below_conduction_band_eV": null}]}, "ground_state": {"method": "r²SCAN", "program": "our DFT code", "energy_above_hull_meV_per_atom": 0, "magnetic_order": "none"}, "notes_on_the_results": {"notes": ["Charges from +1 to −1 were calculated, in a supercell of 64 atoms whose images lie 11.3 Å apart. There, at one mean-value k-point, away from Γ, VASP relaxed nine defect structures with PBEsol, and then, with r²SCAN, the best at each charge that the defect held. A relaxation stops, often at its first step in the second functional, once it is predicted to gain under 4 meV more in the first or 8 meV in the second, and that gain is counted. One that runs out of steps may have up to 50 meV left. The size correction (after Kumagai and Oba) uses a static permittivity of 9.5, from our DFT code's perturbation theory with r²SCAN. That functional gives this crystal a direct gap of only 0.38 eV, so the permittivity is a rough one, from a coarse k-mesh that avoids the points of high symmetry. Of two sites it is on the one that is lowest at a charge of −1, by 1.26 eV in PBEsol. Its other charges were started only there, and on another site its levels may differ.", "VASP then ran DD-RSH-CAM on two of the defect's structures and on the perfect cell, with the atoms held. Those are the states that were stable in r²SCAN or might become so, and the hybrid hasn't tested any other charge. The valence-band top is the perfect cell's highest level, moved by r²SCAN's step from its k-point to the true top, and the gap of 1.5 eV is DD-RSH-CAM's by our DFT code. These values leave out spin–orbit coupling, which narrows the ground state's gap by 0.03 eV. DD-RSH-CAM's share of exact exchange falls from 100% at short range to 11% at long range, which is the inverse of the crystal's electronic permittivity, and is half way between at 0.4 Å. Where a band edge is made of d levels whose shell isn't full, DD-RSH-CAM's gap can be far too wide: by 1 to 3 eV in the monoxides from MnO to NiO (Liu et al., 2020, J. Phys.: Condens. Matter 32, 015502). In our tests it is 0.7 eV too wide in TiO₂, whose shell is empty, and in LiCoO₂, whose cobalt has no moment, it is 6.5 eV where HSE06 gives 4.2. In our tests DD-RSH-CAM gives Cu₂O its measured gap, but makes those of CuCl, CuBr and CuI 0.5 to 0.8 eV too wide.", "A carrier is widely spread in the hybrid. In so small a cell its exchange with itself and the size correction then make its level too deep, so that isn't settled. In our tests such acceptors came out 0.15 to 0.35 eV deeper than measured.", "As the Fermi level rises through the gap, the defect's charge goes from 0 to −1. (0/−1) isn't settled, and came out 0.39 eV above the valence-band top and 1.07 eV below the conduction-band bottom. No positive state was found to be stable in the gap.", "Counting from the valence-band top, the study from r²SCAN's energies, in HSE06's gap of 1.1 eV, has (0/−1) shallow, about 0.14 eV from the valence-band top by a hydrogen-like model.", "At a charge of −1, it has 1 W at 1.83 Å and 3 Cu at 2.03 Å, where Se had 1 W at 2.40 Å and 3 Cu at 2.41 Å, and lies 0.6 Å off the site. At a charge of 0, with one unpaired electron, it has 1 W at 1.84 Å and 3 Cu at 2.04 Å, where Se had 1 W at 2.40 Å and 3 Cu at 2.41 Å, and lies 0.6 Å off the site.", "At a charge of 0, DD-RSH-CAM leaves a force of 2.2 eV/Å, net of any in the perfect cell, on an atom, so that state might gain up to some tenths of an eV by relaxing. At a charge of 0 a carrier has a wide orbital, which in so small a cell gains up to 0.18 eV too much by exchange with itself, so it may be bound that much less.", "The remaining notes are on the crystal's structure and ground state.", "The ground state's band edges weren't searched for again with spin–orbit coupling, so its gap with that may be too wide."]}, "run_times": {"this_property": ["Our DFT code, r²SCAN DFPT permittivity and Born charges with their ground state (16 atoms, 5×5×5 k-mesh, further k-points of its own for the field's response): 83 s on 16 vCPUs (AMD EPYC).", "Our DFT code, RPA@r²SCAN dielectric matrix at one q-point with its ground state (16 atoms, 1 k-point, 1,502 empty bands, 150 eV screening cutoff): 34 s on 16 vCPUs (AMD EPYC).", "Our DFT code, DD-RSH-CAM single point (16 atoms, 4×4×4 k-mesh): 2.2 min on 16 vCPUs (AMD EPYC).", "Our DFT code, r²SCAN single point (16 atoms, 3×3×3 k-mesh): 7 s on 4 vCPUs (AMD EPYC).", "Our DFT code, HSE06 single point (16 atoms, 4×4×4 k-mesh): 77 s on 16 vCPUs (AMD EPYC).", "Our DFT code, r²SCAN single point with band energies (16 atoms, 4×4×4 k-mesh, bands at 4 k-points): 15 s on 4 vCPUs (AMD EPYC).", "Our DFT code, r²SCAN DFPT permittivity and Born charges with their ground state (16 atoms, 3×3×3 k-mesh): 2.1 min on 16 vCPUs (AMD EPYC).", "Our DFT code, r²SCAN DFPT Γ-point phonons with their ground state (16 atoms, 3×3×3 k-mesh): 19 min on 16 vCPUs (AMD EPYC).", "pydefect, finite-size charge corrections, 9 runs: 2 to 4 s each on 4 vCPUs (AMD EPYC), summing to 26 s.", "Its runs, timed or not, include those on the perfect crystal, and the semilocal search for the defect's structures."]}}